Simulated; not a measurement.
{"formula": "Pt9GaAl2", "space_group": "P4/mmm", "property": "electric field gradients and quadrupole couplings", "method": {"name": "r²SCAN", "program": "dft", "known_error": "These runs use's own PAW data, which differ from the ground state's."}, "notes": ["The gradients are for atoms at rest. Vzz is the tensor's principal value of largest size. A coupling is the size of eQVzz/h, for the isotope's tabulated quadrupole moment Q (Stone, IAEA, INDC(NDS)-0833, 2021). A site's number counts its element's sites in the structure's order.", "Spin–orbit coupling is left out, which can move the gradients at and beside Pt. In our tests it moved some heavy elements' by next to nothing, and Bi's in Bi₂Se₃ by over half."], "caution": "Some of these results are doubtful; see the notes after them.", "values": {"sites": {"Pt1": {"Vzz_1e21_V_per_m2": -13.0, "asymmetry": 0.0, "Vzz_axis": "along c"}, "Pt2": {"Vzz_1e21_V_per_m2": -10.7, "asymmetry": 0.14, "Vzz_axis": "at right angles to c"}, "Pt3": {"Vzz_1e21_V_per_m2": -11.5, "asymmetry": 0.0, "Vzz_axis": "along c"}, "Pt4": {"Vzz_1e21_V_per_m2": -13.1, "asymmetry": 0.08, "Vzz_axis": "at right angles to c"}, "Ga": {"Vzz_1e21_V_per_m2": 0.65, "asymmetry": 0.0, "isotope": "69Ga", "quadrupole_coupling_size_MHz": 2.67, "highest_NQR_line_MHz": 1.34}, "Al": {"Vzz_1e21_V_per_m2": -0.1, "asymmetry": 0.0, "isotope": "27Al", "quadrupole_coupling_size_MHz": 0.347, "highest_NQR_line_MHz": 0.104}}}, "structure": {"cell": {"a": 3.895, "c": 11.69}, "sites": [["Pt", "1a", 0, 0, 0], ["Pt", "2e", 0, 0.5, 0.5], ["Pt", "2g", 0, 0, 0.3343], ["Pt", "4i", 0, 0.5, 0.1691], ["Ga", "1c", 0.5, 0.5, 0], ["Al", "2h", 0.5, 0.5, 0.3327]], "relaxed_in": "r²SCAN", "starting_structure": "a calculated one from the Alexandria database"}, "ground_state": {"method": "r²SCAN", "program": "dft", "energy_above_hull_meV_per_atom": 16, "magnetic_order": "none"}, "notes_on_the_results": {"notes": ["By Löwdin's projections in the DFT code, Pt1's d orbitals hold 8.95 electrons, and dxy + dx²−y² − (dxz + dyz)/2 − dz² is +0.06, with z along the axis of Vzz; Pt3's d orbitals hold 8.94 electrons, and dxy + dx²−y² − (dxz + dyz)/2 − dz² is +0.06, with z along the axis of Vzz; Pt4's d orbitals hold 8.95 electrons, and dxy + dx²−y² − (dxz + dyz)/2 − dz² is +0.06, with z along the axis of Vzz. These counts move charge from anions to cations, so they compare only between sites with like neighbours, and to about 0.03 electron. A positive imbalance makes Vzz more positive, but uneven p orbitals, which aren't counted, often outweigh it.", "The gradient at Pt1, Pt2, Pt3 and Pt4 is what is left of large parts that cancel.", "At Ga and Al, a coarser mesh of k-points may change the gradient by up to a quarter, or by 0.04 × 10²¹ V/m² where it is small.", "We haven't compared a gradient at Pt1, Pt2, Pt3 and Pt4 with measurement, so the known error doesn't cover it."]}, "run_times": {"this_property": ["r²SCAN single point with electric field gradients (12 atoms, 1,024 k-points): 1.7 min on 4 vCPUs (Intel Xeon).", "r²SCAN single point with electric field gradients on a coarser k-mesh as a check (12 atoms, 486 k-points): 17 s on 4 vCPUs (Intel Xeon).", "r²SCAN single point (12 atoms, 486 k-points): 30 s on 4 vCPUs (AMD EPYC).", "Together these used 9.8 vCPU-minutes."]}}